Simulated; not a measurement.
{"formula": "SrLa2O4", "space_group": "Fd-3m", "property": "phonon spectrum", "method": {"name": "harmonic phonons by finite displacements in r²SCAN", "program": "The DFT code for the forces and phonopy 4.13 for the interpolation, with our own scripts for the force constants and sums", "known_error": "In our tests of r²SCAN on insulators without moments, the highest optical frequency at Γ, without any longitudinal shift, was typically 1.3% from the measured one (91 crystals) and the entropy at 298 K 1.2% (62), with nine in ten within about 6 and 4%, but one soft polar mode was 30% too low."}, "notes": ["The force constants are from frozen waves at 6 distinct wavevectors, on a superlattice that is at least 20 Å across.", "The LO–TO splitting is from Born charges and ε∞ found by perturbation theory with r²SCAN.", "The optical frequencies at Γ are without the shift of the longitudinal modes.", "The sums over the modes are given whether or not the crystal survives to each temperature, and leave out anharmonicity and thermal expansion.", "An instability between the calculated wavevectors could be missed, as could a weak one to a uniform strain.", "The Debye temperature is that of a Debye spectrum with the same mean frequency, and can lie far from the usual one, which rests on the sound waves.", "The dispersion's lines are in the reciprocal axes of the conventional cell, and run from Γ up to the wave that doubles the primitive cell. A point with * is interpolated, which is least sure for the lowest branches, and can make a real mode imaginary. At ζ = 0 the longitudinal modes have their shift for that direction.", "The remaining notes are on the crystal's structure and ground state.", "The gap in r²SCAN is typically 20 to 30% too narrow, by our tests."], "caution": "The crystal's structure or ground state is in some doubt; see the notes after the results.", "values": {"has_imaginary_modes": false, "highest_frequency_cm-1": 502, "optical_frequencies_at_gamma_cm-1": [61, 61, 61, 116, 116, 116, 131, 131, 131, 134, 134, 193, 193, 193, 206, 206, 206, 239, 239, 239, 261, 273, 273, 274, 274, 274, 304, 304, 322, 322, 322, 326, 326, 326, 400, 464, 464, 464, 487], "highest_longitudinal_frequency_at_gamma_cm-1": 502, "frequencies_at_zone_boundary_cm-1": {"L": [51, 51, 57, 77, 77, 100, 100, 106, 129, 129, 133, 134, 147, 147, 171, 179, 179, 214, 214, 227, 236, 258, 258, 267, 267, 268, 268, 282, 292, 292, 322, 325, 335, 335, 335, 335, 420, 448, 455, 455, 486, 492], "X": [58, 58, 75, 75, 108, 108, 113, 113, 113, 113, 141, 141, 148, 148, 165, 165, 207, 207, 216, 216, 262, 262, 268, 268, 270, 270, 277, 277, 278, 278, 322, 322, 335, 335, 336, 336, 443, 443, 453, 453, 476, 476]}, "dispersion_cm-1": {"(ζ, 0, 0)": {"ζ = 0": [0, 0, 0, 61, 61, 61, 116, 116, 117, 131, 131, 131, 134, 134, 193, 193, 193, 206, 206, 239, 239, 239, 261, 273, 273, 274, 274, 274, 287, 304, 304, 322, 322, 322, 326, 326, 400, 464, 464, 464, 487, 502], "ζ = 1/2": [42, 42, 68, 68, 78, 79, 103, 121, 121, 126, 127, 127, 128, 153, 184, 184, 189, 215, 215, 244, 246, 246, 251, 267, 271, 272, 276, 276, 289, 297, 310, 320, 320, 332, 332, 339, 411, 459, 459, 466, 475, 494], "ζ = 1": [58, 58, 75, 75, 108, 108, 113, 113, 113, 113, 141, 141, 148, 148, 165, 165, 207, 207, 216, 216, 262, 262, 268, 268, 270, 270, 277, 277, 278, 278, 322, 322, 335, 335, 336, 336, 443, 443, 453, 453, 476, 476]}, "(ζ, ζ, 0)": {"ζ = 0": [0, 0, 0, 61, 61, 61, 116, 116, 117, 131, 131, 131, 134, 134, 193, 193, 193, 206, 206, 239, 239, 239, 261, 273, 273, 274, 274, 274, 287, 304, 304, 322, 322, 322, 326, 326, 400, 464, 464, 464, 487, 502], "ζ = 1/2": [48, 62, 70, 76, 82, 97, 104, 106, 117, 123, 125, 134, 146, 156, 173, 178, 186, 215, 230, 236, 238, 244, 262, 262, 265, 269, 276, 278, 285, 293, 321, 326, 330, 330, 336, 339, 419, 447, 455, 469, 474, 491], "ζ = 1": [58, 58, 75, 75, 108, 108, 113, 113, 113, 113, 141, 141, 148, 148, 165, 165, 207, 207, 216, 216, 262, 262, 268, 268, 270, 270, 277, 277, 278, 278, 322, 322, 335, 335, 336, 336, 443, 443, 453, 453, 476, 476]}, "(ζ, ζ, ζ)": {"ζ = 0": [0, 0, 0, 61, 61, 61, 116, 116, 117, 131, 131, 131, 134, 134, 193, 193, 193, 206, 206, 239, 239, 239, 261, 273, 273, 274, 274, 274, 287, 304, 304, 322, 322, 322, 326, 326, 400, 464, 464, 464, 487, 502], "ζ = 1/4*": [32, 32, 59, 72, 74, 74, 111, 111, 121, 121, 121, 133, 145, 145, 186, 187, 187, 212, 212, 232, 248, 248, 249, 272, 272, 272, 272, 278, 295, 295, 305, 324, 327, 327, 331, 331, 406, 460, 460, 460, 482, 499], "ζ = 1/2": [51, 51, 57, 77, 77, 100, 100, 106, 129, 129, 133, 134, 147, 147, 171, 179, 179, 214, 214, 227, 236, 258, 258, 267, 267, 268, 268, 282, 292, 292, 322, 325, 335, 335, 335, 335, 420, 448, 455, 455, 486, 492]}}, "density_of_states": {"bin_width_cm-1": 40, "percent_of_modes": [1, 10, 11, 12, 7, 8, 19, 5, 14, 0, 3, 9, 3]}, "mean_frequency_cm-1": 240, "mean_frequency_by_element_cm-1": {"Sr": 130, "La": 138, "O": 318}, "debye_temperature_of_the_mean_frequency_K": 460, "widest_gap_cm-1": 55, "branch_groups": [{"branches": 36, "range_cm-1": [0, 345], "kinetic_energy_percent": {"O": 51, "La": 33, "Sr": 17}}, {"branches": 6, "range_cm-1": [400, 502], "kinetic_energy_percent": {"O": 96}}], "zero_point_energy_meV_per_atom": 44.6, "vibrational_free_energy_meV_per_atom": {"50 K": 44, "100 K": 42, "200 K": 27, "298 K": 4, "600 K": -108, "1000 K": -315}, "vibrational_entropy_J_per_K_mol_atoms": {"50 K": 2.5, "100 K": 8.0, "200 K": 18.8, "298 K": 27.0, "600 K": 43.2, "1000 K": 55.7}, "isochoric_heat_capacity_J_per_K_mol_atoms": {"50 K": 4.9, "100 K": 11.6, "200 K": 19.1, "298 K": 21.9, "600 K": 24.1, "1000 K": 24.6}, "isochoric_specific_heat_at_298_K_J_per_g_K": 0.357, "mean_on_site_force_constant_N_per_m": {"Sr": 102, "La": 202, "O": 104}, "rms_displacement_along_one_axis_at_298_K_Å": {"Sr": 0.09, "La": 0.081, "O": 0.096}, "rms_displacement_along_one_axis_at_0_K_Å": {"Sr": 0.041, "La": 0.034, "O": 0.062}}, "structure": {"origin_choice": 2, "cell": {"a": 10.321}, "sites": [["Sr", "8a", 0.125, 0.125, 0.125], ["La", "16d", 0.5, 0.5, 0.5], ["O", "32e", 0.264, 0.264, 0.264]], "relaxed_in": "r²SCAN", "starting_structure": "a calculated one from the Materials Project"}, "ground_state": {"method": "r²SCAN", "program": "dft", "energy_above_hull_meV_per_atom": 72, "magnetic_order": "none"}, "notes_on_the_results": {"notes": ["The zone's boundary is listed only where a wave doubles the cell. The softest mode there has 77% of its kinetic energy on La, 13% on O and 10% on Sr, and moves the atoms mostly across the wavevector. La moves furthest.", "The remaining notes are on the crystal's structure and ground state.", "Another structure of this formula, one from the Materials Project in space group Pnma, lies 30 meV per atom below the crystal."]}, "run_times": {"this_property": ["r²SCAN single point, 5 runs (14 atoms, 4×4×4 k-mesh): 11 to 36 s each on 4 vCPUs (AMD EPYC), summing to 2.4 min.", "r²SCAN single point, 24 runs: from 19 s (28 atoms, 32 k-points) to 59 s (56 atoms, 16 k-points) on 16 vCPUs (AMD EPYC), summing to 14 min.", "r²SCAN DFPT permittivity and Born charges with their ground state (14 atoms, 4×4×4 k-mesh, further k-points of its own for the field's response): 9 s on 16 vCPUs (AMD EPYC).", "phonopy, phonon spectrum and thermal properties from given force constants (14 atoms): 3 s on 4 vCPUs (AMD EPYC).", "phonopy, phonon density of states from given force constants (14 atoms): 3 s on 4 vCPUs (AMD EPYC).", "phonopy, phonon dispersion from given force constants (14 atoms): 2 s on 4 vCPUs (AMD EPYC).", "Together these used 3.9 vCPU-hours."]}}